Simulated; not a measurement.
{"formula": "W18O49", "space_group": "P2/m", "property": "relaxed structure and ground state", "method": {"name": "r²SCAN+rVV10", "program": "dft", "spin_orbit_shift_from": {"band gap": "r²SCAN+rVV10+SOC", "formation energy": "r²SCAN+rVV10+SOC"}, "in_general": "The crystal is relaxed with density functional theory in a plane-wave PAW code, using r²SCAN+rVV10, with spin. That is r²SCAN, a meta-GGA functional, with the nonlocal rVV10 term for dispersion forces. DFT starts from a learned potential's guess (PET-MAD or PET-OMat) where that lies near the starting structure, and from the starting structure too where the guess goes far. A few collinear magnetic orders are tried wherever a moment survives, and the relaxation keeps the starting symmetry unless such an order lowers it. All this is at 0 K, for perfectly ordered crystals, without zero-point energy, spin–orbit coupling or a Hubbard U.", "caveats": ["This is the oxide that is also written WO₂.₇₂."]}, "structure": {"cell": {"a": 14.02, "b": 3.78, "c": 17.688, "beta": 110.65}, "sites": [["W", "2m", 0.0242, 0, 0.7763], ["W", "2m", 0.0706, 0, 0.5724], ["W", "2m", 0.1248, 0, 0.0862], ["W", "2m", 0.2004, 0, 0.4138], ["W", "2m", 0.246, 0, 0.7555], ["W", "2m", 0.2847, 0, 0.9525], ["W", "2m", 0.3525, 0, 0.279], ["W", "2m", 0.3684, 0, 0.6275], ["W", "2m", 0.4947, 0, 0.8584], ["O", "1a", 0, 0, 0], ["O", "2m", 0.0347, 0, 0.1486], ["O", "2m", 0.0841, 0, 0.4628], ["O", "2m", 0.0917, 0, 0.312], ["O", "2m", 0.0971, 0, 0.6936], ["O", "2m", 0.1755, 0, 0.8407], ["O", "2m", 0.2066, 0, 0.0157], ["O", "2m", 0.2335, 0, 0.1877], ["O", "2m", 0.2249, 0, 0.6358], ["O", "2m", 0.2909, 0, 0.3582], ["O", "2m", 0.3045, 0, 0.5176], ["O", "2m", 0.3549, 0, 0.8683], ["O", "2m", 0.383, 0, 0.7449], ["O", "2m", 0.4174, 0, 0.1936], ["O", "2m", 0.4133, 0, 0.0343], ["O", "2m", 0.4948, 0, 0.3528], ["O", "2n", 0.0331, 0.5, 0.7775], ["O", "2n", 0.0731, 0.5, 0.5756], ["O", "2n", 0.1277, 0.5, 0.0862], ["O", "2n", 0.1965, 0.5, 0.4167], ["O", "2n", 0.2462, 0.5, 0.7566], ["O", "2n", 0.2844, 0.5, 0.9482], ["O", "2n", 0.3569, 0.5, 0.2806], ["O", "2n", 0.3655, 0.5, 0.6302], ["O", "2n", 0.4872, 0.5, 0.8609]], "relaxed_in": "r²SCAN+rVV10", "starting_structure": "a calculated one from the Materials Project", "before_relaxation": {"space_group": "P2/m", "cell": {"a": 14.199, "b": 3.859, "c": 18.287, "beta": 109.71}, "sites": [["W", "2m", 0.0254, 0, 0.7766], ["W", "2m", 0.083, 0, 0.5834], ["W", "2m", 0.1252, 0, 0.0849], ["W", "2m", 0.1921, 0, 0.4176], ["W", "2m", 0.2537, 0, 0.7605], ["W", "2m", 0.2865, 0, 0.9506], ["W", "2m", 0.3449, 0, 0.2797], ["W", "2m", 0.3725, 0, 0.6277], ["W", "2m", 0.4998, 0, 0.8568], ["O", "1a", 0, 0, 0], ["O", "2m", 0.0289, 0, 0.146], ["O", "2m", 0.0738, 0, 0.4687], ["O", "2m", 0.0862, 0, 0.312], ["O", "2m", 0.105, 0, 0.6998], ["O", "2m", 0.1756, 0, 0.8413], ["O", "2m", 0.2067, 0, 0.0231], ["O", "2m", 0.2267, 0, 0.1898], ["O", "2m", 0.2336, 0, 0.6398], ["O", "2m", 0.2896, 0, 0.3589], ["O", "2m", 0.3081, 0, 0.5215], ["O", "2m", 0.3619, 0, 0.8711], ["O", "2m", 0.3891, 0, 0.7455], ["O", "2m", 0.4115, 0, 0.1961], ["O", "2m", 0.4145, 0, 0.0414], ["O", "2m", 0.4882, 0, 0.3512], ["O", "2n", 0.0338, 0.5, 0.7772], ["O", "2n", 0.0812, 0.5, 0.5835], ["O", "2n", 0.1251, 0.5, 0.0878], ["O", "2n", 0.1899, 0.5, 0.4208], ["O", "2n", 0.2527, 0.5, 0.7606], ["O", "2n", 0.2853, 0.5, 0.9495], ["O", "2n", 0.3498, 0.5, 0.2793], ["O", "2n", 0.3721, 0.5, 0.6322], ["O", "2n", 0.4906, 0.5, 0.8563]]}}, "values": {"volume_Å3_per_atom": 13.09, "density_g_per_cm3": 7.75, "formation_energy_eV_per_atom": -2.319, "cohesive_energy_eV_per_atom": 6.66, "band_gap_eV": 0.0, "formation_energy_with_spin_orbit_eV_per_atom": -2.307, "band_gap_with_spin_orbit_eV": 0.0, "magnetic_order": "none"}, "measured": ["Measured at an unlisted temperature: a = 14.028 Å, b = 3.783 Å, c = 17.704 Å and β = 110.59° (Lamire et al., Revue de Chimie Minerale 24, 369, 1987; COD 1001678). The relaxed volume is 0.3% smaller. In the measured cell, the relaxed fractional coordinates put every atom within 0.05 Å of its measured place."], "notes_on_the_results": {"notes": ["Relaxed W₁₈O₄₉: space group P2/m, 67 atoms in the primitive cell, 13.09 Å³ per atom, 7.75 g/cm³", "Neighbours: W1, W3, W4, W6, W7, W8 and W9 have 6 O at 1.78 to 2.10 Å [WO₆ octahedron, uneven bonds, angles 70 to 107°]. W2 has 6 O at 1.89 to 2.05 Å and 1 W at 2.63 Å [WO₆ octahedron, angles 70 to 99°]. W5 has 7 O at 1.89 to 2.07 Å [WO₇ pentagonal bipyramid]. O1, O2, O4, O7, O8, O10, O11, O15, O17, O18, O19, O20, O21, O22, O23, O24 and O25 have 2 W at 1.79 to 1.97 Å (156 to 180° apart). O3, O5, O6, O9 and O12 have 3 W at 1.99 to 2.10 Å. O13 has 3 W (1 at 1.99, 1 at 2.01 and 1 at 2.06 Å). O14 has 2 W at 1.78 and 2.02 Å (165° apart). O16 has 2 W at 1.82 and 1.96 Å (152° apart).", "DFT ends in this structure both from the starting structure and from a learned potential's guess.", "Formation energy: −2.319 eV per atom, from bcc W (space group Im-3m) and O₂ molecules.", "Cohesive energy: 6.66 eV per atom, from free atoms. The elements' own are W 8.40, O 2.85. The calculated values leave out spin–orbit coupling, which lowers the cohesive energy of this crystal by 0.11 eV per atom, to 6.55. That estimate combines the change in its formation energy with those in the elements' own cohesive energies.", "Magnetism: no moments.", "No state is clearly lower than this one, of those found from 13 collinear starts.", "Band gap (r²SCAN+rVV10): none, so it is a metal. Its Fermi level lies about 0.9 eV above a gap of about 0.3 eV, with 8 electrons between them for every 67 atoms. The density of states at the Fermi level, averaged over about 0.1 eV, is 0.18 per eV per atom.", "In r²SCAN+rVV10 it is a metal with spin–orbit coupling and without it. The coupling lowers the density of states at the Fermi level by 0.01 per eV per atom, to 0.17.", "In r²SCAN+rVV10 the coupling raises the formation energy by 0.012 eV per atom, to −2.307."]}, "run_times": {"this_calculation": ["The learned potential PET-MAD, first guess at the structure, which DFT may not use (67 atoms): 29 s on 4 vCPUs (Intel Xeon).", "r²SCAN+rVV10 single point, 30 runs: from 17 s (67 atoms, 24 k-points, light settings) to 3.6 min (67 atoms, 24 k-points, spin-polarised, light settings) on 16 vCPUs, summing to 41 min.", "r²SCAN+rVV10 relaxation, 3 runs (67 atoms): from 78 s (54 k-points, 7 steps) to 3.1 min (21 k-points, spin-polarised, 8 steps) on 16 vCPUs, summing to 7.2 min.", "r²SCAN+rVV10 single point (67 atoms, 24 k-points, spin-polarised, light settings): 5.9 min on 16 vCPUs (Intel Xeon).", "r²SCAN+rVV10 single point with band energies (67 atoms, 64 k-points, bands at 94 k-points): 87 s on 16 vCPUs (AMD EPYC).", "r²SCAN+rVV10 single point with density of states (67 atoms, 30 k-points, 240-point k-mesh for the density of states): 49 s on 16 vCPUs (AMD EPYC).", "r²SCAN+rVV10+SOC single point with density of states (67 atoms, 30 k-points, 240-point k-mesh for the density of states): 3.0 min on 16 vCPUs (AMD EPYC).", "Together these used 16 vCPU-hours."]}}